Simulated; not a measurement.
{"formula": "CaB4S7", "space_group": "Pmn2_1", "property": "point defect", "of": {"defect": "F on S's site", "site": ["S", "4b", 0.1232, 0.3328, 0.4668]}, "method": {"name": "HSE06 supercell at one k-point, with the atoms held where r²SCAN left them after a search in PBEsol, and corrected for its size", "program": "VASP 6.6.1, with our DFT code for the band gap and the permittivities, and pydefect 0.10.1 for the correction"}, "notes": ["Only the nearest neighbours are listed, so longer bonds may be left out.", "The remaining notes are on the crystal's structure and ground state.", "The gap in r²SCAN is typically 20 to 30% too narrow, by our tests."], "caution": "Some of these results are doubtful; see the notes after them.", "structure": {"cell": {"a": 13.165, "b": 5.469, "c": 5.27}, "sites": [["Ca", "2a", 0, 0.1569, 0], ["B", "4b", 0.1228, 0.6694, 0.3721], ["B", "4b", 0.2475, 0.1744, 0.389], ["S", "2a", 0, 0.8238, 0.4878], ["S", "4b", 0.1232, 0.3328, 0.4668], ["S", "4b", 0.1255, 0.7124, 1.0106], ["S", "4b", 0.2402, 0.8385, 0.5111]], "relaxed_in": "r²SCAN", "starting_structure": "a calculated one from the Alexandria database"}, "values": {"host_band_gap_eV": 3.77, "stable_charges": [1, 0, -1], "transition_levels": [{"charges": "+1/0", "above_valence_band_eV": 2.85, "below_conduction_band_eV": 0.92}, {"charges": "0/-1", "above_valence_band_eV": 2.97, "below_conduction_band_eV": 0.81}]}, "ground_state": {"method": "r²SCAN", "program": "our DFT code", "energy_above_hull_meV_per_atom": 43, "magnetic_order": "none"}, "notes_on_the_results": {"notes": ["Charges from +1 to −1 were calculated, in a supercell of 96 atoms whose images lie 10.9 Å apart. There, at one mean-value k-point, away from Γ, VASP relaxed 14 defect structures with PBEsol, and then, with r²SCAN, the best at each charge that the defect held. A relaxation stops, often at its first step in the second functional, once it is predicted to gain under 4 meV more in the first or 8 meV in the second, and that gain is counted. One that runs out of steps may have up to 50 meV left. The size correction (after Kumagai and Oba) uses a static permittivity of 11.1 to 17.9 by axis. Of three sites it is on the one that is lowest at a charge of +1, by 0.05 and 0.91 eV in PBEsol. Its other charges were started only there, and on another site its levels may differ. Of the four sites that S has, only three were calculated.", "VASP then ran HSE06 on three of the defect's structures and on the perfect cell, with the atoms held. Those are the states that were stable in r²SCAN or might become so, and the hybrid hasn't tested any other charge. The valence-band top is the perfect cell's highest level, moved by r²SCAN's step from its k-point to the true top, and the gap of 3.8 eV is HSE06's by our DFT code.", "As the Fermi level rises through the gap, the defect's charge goes from +1 to 0, then −1. (+1/0) lies 2.85 eV above the valence-band top and 0.92 eV below the conduction-band bottom. (0/−1) lies 2.97 eV above the valence-band top and 0.81 eV below the conduction-band bottom.", "Counting from the valence-band top, the study from r²SCAN's energies, in the same gap, has (+1/0) at 2.79 eV; (0/−1) at 3.01 eV.", "At a charge of +1, it has 1 B at 1.39 Å, where S had 2 B at 1.90 Å (of which 1 B is now 2.75 Å away), and lies 0.6 Å off the site. At a charge of 0, with one unpaired electron and 54% of the atoms' spin on one B, it has 1 B at 1.40 Å, where S had 2 B at 1.90 Å (of which 1 B is now 3.25 Å away), and lies 0.5 Å off the site, and one B atom has moved 1.0 Å away from the defect's site. At a charge of −1, it has 1 B at 1.40 Å, where S had 2 B at 1.90 Å (of which 1 B is now 3.61 Å away), and lies 0.5 Å off the site, and one B atom has moved 1.4 Å away from the defect's site.", "The charge 0 is stable by only 0.06 eV, which is within this method's error, so it may not be stable at all. HSE06 often makes so wide a gap too narrow, by a few tenths of an eV or, in the widest, by over 2 eV, so levels may lie further from one edge or both than is given, and one just inside the true gap may be missed."], "on_the_method": {"known_error": "Twenty donors' levels were 0.13 eV from measured ones on average, but the eight deeper than 0.1 eV were 0.3 off and the worst 1.2."}}, "run_times": {"this_property": ["Our DFT code, r²SCAN single point (24 atoms, 36 k-points): 22 s on 4 vCPUs (Intel Xeon).", "Our DFT code, HSE06 single point with band energies (24 atoms, 18 k-points, bands at 6 k-points): 99 s on 16 vCPUs (AMD EPYC).", "Our DFT code, r²SCAN single point with band energies (24 atoms, 64 k-points, bands at 4 k-points): 52 s on 4 vCPUs (Intel Xeon).", "Our DFT code, r²SCAN DFPT Γ-point phonons, permittivity and Born charges with their ground state (24 atoms, 36 k-points, further k-points of its own for the field's response): 71 s on 16 vCPUs (AMD EPYC).", "Our DFT code, r²SCAN DFPT Γ-point phonons with their ground state (24 atoms, 100 k-points): 90 s on 16 vCPUs (AMD EPYC).", "pydefect, finite-size charge corrections, 15 runs: 3 to 4 s each on 4 vCPUs (AMD EPYC), summing to 52 s.", "Its runs, timed or not, include those on the perfect crystal, and the semilocal search for the defect's structures."]}}